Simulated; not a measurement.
{"title": "A matched pair for the selective deposition of HfO₂: HfCl₄, with BuSH as the inhibitor, on Cu(111) and on methoxylated cristobalite", "precursor": "HfCl₄ [hafnium tetrachloride]", "inhibitor": "BuSH [butanethiol]", "co-reactant": "H₂O [water]", "series": ["Selective deposition: HfCl₄ [hafnium tetrachloride], after BuSH [butanethiol], on two surfaces. The first is bare Cu(111), and the second is each member in turn"], "method": "Plane-wave PAW DFT, on periodic slabs. Learned potentials quenched any glass and proposed the poses and paths, and r²SCAN+rVV10 refined the lowest, so it gives the structures, bond lengths and charges. The other functionals' energies are single points on those structures, with hybrids only where the slab has a gap. A lower pose or path may exist, and only a few sorts of first reaction were searched. On a layer those were up to three sorts at what is left of the surface, and one attack on the inhibitor.", "known_errors": "Such calculations failed our test of whether they predict a measured selectivity. A kinetic rule, which we fixed beforehand, turned their energies into a call of growth on one surface, on the other, or with no selectivity. It was right for 22 of 50 published cases (44%), where always saying “no selectivity” is right for 25. Of the 25 selective cases it got 6 and had 3 backwards, and it called 9 of the other 25 selective. Where all the functionals agreed it was right for 19 of 38. On 24 further cases it got 11, as does that same guess. This tests the slabs, the energies and that rule together, and says nothing of any one energy's accuracy. The simpler comparisons of rates that are given here weren't tested themselves, and neither they nor the methods' agreement should be read as a forecast of whether or where a film grows. Each surface is one small, ideal patch, which is taken to stay as it is. A rate is that of the most reactive site that was found, however scarce, so a face with few such sites can seem as reactive as one with many. Steps, grain boundaries, dirt, later reactions, the precursor's decomposition in the gas and the growth of nuclei are left out, so a ratio of first steps' rates isn't a film's selectivity. This method's transition states missed our check against measurements: r²SCAN+rVV10 put 18 of 19, mostly of small molecules on silicon and metals, lower against the gas than experiments do, and was off by 0.38 eV on average (76% of their mean size, or 3.7 decades in a rate at 250 °C), and rev-vdW-DF2 by 0.30 eV (59%). A second check judged r²SCAN+rVV10's mean errors by pass marks that we fixed beforehand. Its measurements are mostly of small molecules, and its desorptions mostly of weakly bound ones, near 200 K. The 55 free-energy barriers to desorption from metals were 22% off, mostly too high, which passes, but is no better than guessing one value for all (rev-vdW-DF2 was 30% off, mostly too low, and misses). Without Au and Ag r²SCAN+rVV10's error is 32%, which would miss. The 31 on bare oxides and graphite were 18% off, which passes (rev-vdW-DF2 was 29% off, and misses). The 20 prefactors of desorption were 1.5 decades off, mostly too high, which only just passes, but is no better than guessing one value for all. The 16 free-energy barriers to a first reaction on metals were 26% off, mostly too low, which misses (rev-vdW-DF2 was 26% off, mostly too low, and misses). The 14 free-energy barriers to a layer's decomposition on metals were 51% off, mostly too high, which misses, and is no better than guessing one value for all (rev-vdW-DF2 was 50% off, and misses). The worst was four times too high, in a perfect layer that left its fragments no free site, and 3 more layers gave no value. The 10 chances that a precursor reacts at a collision were 4.2 decades off, too high in 8, which misses, and is no better than guessing one value for all (rev-vdW-DF2 was 4.0 decades off, too high in 8, and misses). About half of those references are our estimates from the dose that saturates a face, whereas the calculation is for its best site. The 12 chances that H₂ or CH₄ reacts at a collision with a metal were 1.6 decades off, too high in 12, which passes (rev-vdW-DF2 was 1.0 decades off, too high in 10, and passes). The 43 full layers' densities were 27% off, which misses. On metals the outcome was right for 42 of 43 molecules that react on heating, and 18 of 27 that leave whole, which misses. Another 5 of its slowest cases hadn't ended. No rate was checked for a precursor of Mo, Ru or Hf, on a native oxide, or for any precursor on a layer.", "definitions": "Energies are electronic ones, in eV, with no zero-point term. A binding energy, a top and a reaction energy count from the surface and the molecule apart, and are negative where they lie lower. A reaction's top is its highest saddle, or what stands in for one, and its products may lie higher still. Its barrier is that top above the whole molecule's bound state, as it's given. No barrier was searched between that state and the gas or a path's start, so the desorption barrier is taken as the binding's size. A reaction's values are those of the site where its path was followed, and its product may lie lower at another. A table of the fastest reaction's rates takes each method's own fastest at each temperature. But on a layer each reaction's way in from the gas was followed too, and gives the top where it's the harder step. A layer's loss counts from the intact layer, with any co-reactant apart. It's that of one of the better-held molecules, so a weaker one may go sooner, and the last ones later. A method that has no value for it is given r²SCAN+rVV10's in the fates. Those and the uptakes are a freshly dosed layer's, before any co-reactant. A star marks what is bound to the surface, and ·H a molecule or ligand that has taken up a hydrogen.", "rates": {"about": "Rates are by transition-state theory, from each named method's energies on r²SCAN+rVV10's structures, with a value for each temperature. The spread is the range of the methods' logarithms. rev-vdW-DF2 and optB88-vdW are close kin, so their agreement shows little. Gases are ideal, with their translation, rigid rotation, symmetry number and spin. Calculated vibrations are r²SCAN+rVV10's harmonic ones, of the whole molecule and of the surface's light atoms that it engages. A small imaginary one counts as real, and any under 50 cm⁻¹ is raised to that. Vibrations from the clean face are r²SCAN+rVV10's harmonic ones for the same sort of state without the inhibitor, so they leave out any entropy that crowding takes. Estimated vibrations come from a rule of ours, which turns a gas's rigid motions into soft vibrations and is fitted to calculated ones, so their prefactors are only typical ones. On 919 calculated states, most of them outside that fit, it misses the free energy's thermal part by 12% on average (about 13-fold in a rate at 280 °C), and by far more with bulky ligands, so it's shifted to match a like calculated state where there is one. Every site is taken to cover 0.2 nm², to match the calculated one, to ignore its neighbours and to trap each molecule that strikes it while it's empty. Desorption follows from that by detailed balance. “At once” marks a constant over kT/h, about 10¹³ s⁻¹, where this theory fails and no spread is given. A reaction's rate is how fast an unreacted site is converted for good, if that were its only reaction. A product can fall back until its by-product leaves, or until a further step uses it up, which is assumed to take a second. Only the time that a site spends unreacted is counted, so a rate can exceed that step's. A layer's group that leaves as a molecule counts as lost only once it's in the gas. An H atom that splits off an arriving molecule on a metal is assumed not to return. The rate includes the wait for a molecule, so it can't exceed the collisions, and methods that all reach that limit may still differ on the barrier. Tunnelling, other conformers and a weakly bound molecule's free gliding are left out, so the spread isn't the whole error. These are single steps on an ideal face, and not rates of growth.", "celsius": [150, 250, 350], "pressures_Pa": {"precursor": 10, "inhibitor": 100, "co-reactant": 100}}, "surfaces": {"Cu(111)": {"is": "bare Cu(111)", "work_function_eV": {"r²SCAN+rVV10": 4.93}}, "methoxylated cristobalite": {"is": "α-cristobalite SiO₂(101) with 4.9 OCH₃ per nm²", "slab's_band_edges_from_the_vacuum_eV": {"r²SCAN+rVV10": {"highest_filled": -6.72, "lowest_empty": -0.47}, "HSE06-D3(BJ)": {"highest_filled": -7.58, "lowest_empty": -0.55}}}}, "precursor_on_the_clean_surfaces": {"Cu(111)": {"cell": "0.88 nm², 64 atoms before the gas, 4×4 k-points and 510 eV", "whole_molecule": {"held_by": "4 bonds between its Hf and the face's Cu and 3 bonds between its Cl and the face's Cu", "shortest_distances_Å": {"its Hf to the face's Cu": 2.51, "its Cl to the face's Cu": 2.43}, "its_most_stretched_bond": "Hf–Cl, by 8%", "bader_charge_of_the_bound_molecule_e": -0.3, "binding_energy_eV": {"r²SCAN+rVV10": -1.24, "rev-vdW-DF2": -0.72, "optB88-vdW": -0.78, "spread": "0.52 eV (42%)"}, "vibrations": "calculated", "desorption": {"log10_prefactor_per_second_at_250_C": 16.5, "log10_rate_constant_per_second": {"r²SCAN+rVV10": [3.0, 5.6, 7.4], "rev-vdW-DF2": [9.2, 10.6, 11.6], "optB88-vdW": [8.5, 10.1, 11.1], "spread": [6.2, 5.0, 4.2]}}}, "fastest_reaction_by_r²SCAN+rVV10_at_250_C": {"equation": "HfCl₄ → HfCl₃* + Cl*", "doubts": ["Some of these results are doubtful; see the notes after them."], "sort": "scission of its Hf–Cl bond", "lengths_at_its_top_Å": {"Hf–Cl, parting": 2.95}, "bader_charge_of_the_gas's_atoms_at_its_end_e": -0.21, "reaction_energy_eV": {"r²SCAN+rVV10": -1.19, "rev-vdW-DF2": -0.71, "optB88-vdW": -0.77, "spread": "0.48 eV (40%)"}, "vibrations": "calculated", "log10_prefactor_per_second_at_250_C": 12.8, "notes_on_the_results": {"doubts": ["By r²SCAN+rVV10 at 250 °C its product mostly falls back, so its rate rests on the assumed further step, and would be higher if that is quicker, as when its parts move apart on the metal or one of them desorbs."]}}}, "methoxylated cristobalite": {"cell": "1.63 nm², 136 atoms before the gas, 1×1 k-points and 540 eV", "whole_molecule": {"held_by": "2 bonds between its Hf and the face's O", "shortest_distances_Å": {"its Hf to the face's O": 2.28}, "its_most_stretched_bond": "Hf–Cl, by 4%", "bader_charge_of_the_bound_molecule_e": -0.06, "binding_energy_eV": {"r²SCAN+rVV10": -1.07, "rev-vdW-DF2": -0.74, "optB88-vdW": -1.04, "HSE06-D3(BJ)": -1.06, "ωB97M-V": -1.22, "spread": "0.48 eV (45%)"}, "vibrations": "calculated", "desorption": {"log10_prefactor_per_second_at_250_C": 17.1, "log10_rate_constant_per_second": {"r²SCAN+rVV10": [5.6, 7.8, 9.3], "rev-vdW-DF2": [9.5, 11.0, 11.9], "optB88-vdW": [5.9, 8.1, 9.5], "HSE06-D3(BJ)": [5.8, 8.0, 9.4], "ωB97M-V": [3.8, 6.4, 8.1], "spread": [5.7, 4.6, 3.8]}}}, "fastest_reaction_by_r²SCAN+rVV10_at_250_C": {"equation": "OMe* + HfCl₄ → Cl* + HfCl₃(OMe)", "sort": "a swap of its Cl for the face's OMe", "lengths_at_its_top_Å": {"O–Si, parting": 1.77, "Hf–O, forming": 2.17, "Cl–Si, forming": 2.53}, "reaction_energy_with_the_by_product_in_the_gas_eV": {"r²SCAN+rVV10": 0.38, "rev-vdW-DF2": 0.32, "optB88-vdW": 0.37, "HSE06-D3(BJ)": 0.32, "ωB97M-V": 0.38, "spread": "0.06 eV (16%)"}, "desorption_barrier_of_the_by_product_eV": {"r²SCAN+rVV10": 0.3, "rev-vdW-DF2": 0.04, "optB88-vdW": 0.35, "HSE06-D3(BJ)": 0.26, "ωB97M-V": 0.4, "spread": "0.36 eV (120%)"}, "vibrations": "calculated", "log10_prefactor_per_second_at_250_C": 11.3}, "other_reactions": [{"equation": "HfCl₄ → HfCl₃* + Cl*, opening one of the face's Si–O bonds", "doubts": ["Some of these results are doubtful; see the notes after them."], "r²SCAN+rVV10": {"reaction_energy_eV": 0.41}, "notes_on_the_results": {"doubts": ["At 250 °C its product mostly falls back.", "One of its bonds parts where no saddle was located, so its saddle is that of another stage."]}}]}}, "inhibitor_on_the_clean_surfaces": {"Cu(111)": {"cell": "0.88 nm², 64 atoms before the gas, 4×4 k-points and 510 eV", "whole_molecule": {"held_by": "1 bond between its S and the face's Cu", "shortest_distances_Å": {"its S to the face's Cu": 2.34}, "bader_charge_of_the_bound_molecule_e": 0.05, "binding_energy_eV": {"r²SCAN+rVV10": -1.14, "rev-vdW-DF2": -0.9, "optB88-vdW": -1.0, "spread": "0.24 eV (21%)"}, "vibrations": "calculated", "desorption": {"log10_prefactor_per_second_at_250_C": 17.3, "log10_rate_constant_per_second": {"r²SCAN+rVV10": [4.6, 7.0, 8.7], "rev-vdW-DF2": [7.4, 9.3, 10.6], "optB88-vdW": [6.3, 8.4, 9.9], "spread": [2.8, 2.3, 1.9]}}}, "fastest_reaction_by_r²SCAN+rVV10_at_250_C": {"equation": "BuSH → SBu* + H*, by S–H scission", "doubts": ["Some of these results are doubtful; see the notes after them."], "sort": "scission of its S–H bond", "lengths_at_its_top_Å": {"S–H, parting": 1.67}, "bader_charge_of_the_gas's_atoms_at_its_end_e": -0.68, "reaction_energy_eV": {"r²SCAN+rVV10": -1.89, "rev-vdW-DF2": -1.42, "optB88-vdW": -1.44, "spread": "0.47 eV (25%)"}, "vibrations": "calculated", "log10_prefactor_per_second_at_250_C": 13.1, "notes_on_the_results": {"doubts": ["Its reaction energy is that of a lower form of the product, to which no way was calculated."]}}, "other_reactions": [{"equation": "BuSH → SH* + C₄H₉*", "doubts": ["Some of these results are doubtful; see the notes after them."], "r²SCAN+rVV10": {"reaction_energy_eV": -1.34}, "notes_on_the_results": {"doubts": ["At 250 °C its product mostly falls back.", "Its reaction energy is that of a lower form of the product, to which no way was calculated."]}}]}, "methoxylated cristobalite": {"cell": "1.63 nm², 136 atoms before the gas, 1×1 k-points and 540 eV", "whole_molecule": {"held_by": "no bond or hydrogen bond, going by distances", "shortest_distances_Å": {"its S to the face's O": 3.12}, "bader_charge_of_the_bound_molecule_e": 0.02, "binding_energy_eV": {"r²SCAN+rVV10": -0.51, "rev-vdW-DF2": -0.41, "optB88-vdW": -0.62, "HSE06-D3(BJ)": -0.51, "ωB97M-V": -0.55, "spread": "0.21 eV (41%)"}, "vibrations": "calculated", "desorption": {"log10_rate_constant_per_second": {"r²SCAN+rVV10": [12.3, "at once", "at once"], "rev-vdW-DF2": ["at once", "at once", "at once"], "optB88-vdW": [11.0, 12.2, 12.9], "HSE06-D3(BJ)": [12.3, "at once", "at once"], "ωB97M-V": [11.9, 12.9, "at once"]}}}, "fastest_reaction_by_r²SCAN+rVV10_at_250_C": {"equation": "OMe* + BuSH → SBu* + MeOH", "sort": "condensation of its S–H with the face's OMe", "lengths_at_its_top_Å": {"O–Si, parting": 2.01, "H–S, parting": 2.36, "H–O, forming": 0.98, "S–Si, forming": 2.29}, "reaction_energy_with_the_by_product_in_the_gas_eV": {"r²SCAN+rVV10": 0.39, "rev-vdW-DF2": 0.36, "optB88-vdW": 0.29, "HSE06-D3(BJ)": 0.26, "ωB97M-V": 0.36, "spread": "0.13 eV (33%)"}, "desorption_barrier_of_the_by_product_eV": {"r²SCAN+rVV10": 0.42, "rev-vdW-DF2": 0.37, "optB88-vdW": 0.47, "HSE06-D3(BJ)": 0.38, "ωB97M-V": 0.42, "spread": "0.10 eV (24%)"}, "vibrations": "calculated", "log10_prefactor_per_second_at_250_C": 11.2}, "other_reactions": [{"equation": "BuSH → SBu* + H*, by S–H scission, opening one of the face's Si–O bonds", "doubts": ["Some of these results are doubtful; see the notes after them."], "r²SCAN+rVV10": {"reaction_energy_eV": 0.99}, "notes_on_the_results": {"doubts": ["At 250 °C its product mostly falls back.", "Its reaction energy is that of a lower form of the product, to which no way was calculated."]}}]}}, "inhibitor_layers": {"Cu(111)": {"form": "a layer of C₄H₉S from BuSH, held by S–Cu bonds (BuSH → C₄H₉S* + ½ H₂)", "molecules_in_the_cell": 9, "molecules_per_nm2": 6.1, "height_Å": 7.9, "bonds_to_the_face": {"S–Cu": {"for_each_molecule": 3.0, "mean_Å": 2.31}}, "share_of_the_face_hidden_from_above": 0.97, "widest_opening_from_above_Å": 0.4, "widest_opening_with_one_missing_Å": 2.2, "energy_of_adding_the_first_eV": {"r²SCAN+rVV10": -1.59, "rev-vdW-DF2": -1.2, "optB88-vdW": -1.23, "spread": "0.39 eV (25%)"}, "loss_by_heat": {"equation": "C₄H₉S* → C₄H₉* + S*", "doubts": ["Some of these results are doubtful; see the notes after them."], "reaction_energy_eV": {"r²SCAN+rVV10": 1.39, "rev-vdW-DF2": 1.29, "optB88-vdW": 1.25, "spread": "0.14 eV (10%)"}, "vibrations": "calculated and estimated", "log10_rate_of_crossing_its_top_per_molecule_per_second": {"r²SCAN+rVV10": [-5.1, -1.6, 0.7], "rev-vdW-DF2": [-3.7, -0.5, 1.7], "optB88-vdW": [-3.4, -0.3, 1.9], "spread": [1.7, 1.3, 1.2]}, "notes_on_the_results": {"doubts": ["By r²SCAN+rVV10 at 250 °C its product mostly falls back, so its rate of crossing is an upper limit on its decomposing by this path.", "In C₄H₉S* → C₄H₉* + S* nothing was followed to the gas. Its products lie where the path ended, which may be far above their lowest places. So the molecule may decompose nearly as fast as it crosses that top."]}}, "loss_by_H₂O": {"equation": "C₄H₉S* + H₂O → BuSH + OH*", "doubts": ["Some of these results are doubtful; see the notes after them."], "reaction_energy_with_the_by_product_in_the_gas_eV": {"r²SCAN+rVV10": 1.75, "rev-vdW-DF2": 1.65, "optB88-vdW": 1.76, "spread": "0.11 eV (6%)"}, "the_same_with_the_product_settled_to_a_lower_form_which_the_rates_do_not_use_eV": {"r²SCAN+rVV10": 1.51, "rev-vdW-DF2": 1.42, "optB88-vdW": 1.52, "spread": "0.10 eV (7%)"}, "vibrations": "calculated", "notes_on_the_results": {"doubts": ["A stretch of its way has no located saddle, and a higher one may lie there.", "This is of H₂O's binding. No bound state of the whole molecule was found."]}}}, "methoxylated cristobalite": {"no_layer": "No layer was built, since by r²SCAN+rVV10 the whole molecule leaves within a second even at 100 °C, and no reaction that was found would leave a lasting product within an hour at 1 kPa and up to 400 °C."}}, "precursor_on_a_full_layer": {"Cu(111)": {"note": "These take the layer as given, though r²SCAN+rVV10 doesn't show it to stay at 350 °C.", "cell": "1.48 nm², with 234 atoms in the slab and its layer, 2×2 k-points and a cutoff of 510 eV", "whole_molecule": {"held_by": "no bond or hydrogen bond, going by distances", "shortest_distances_Å": {"its Hf to an inhibitor's H": 2.91}, "height_of_its_Hf_above_the_undisturbed_layer's_highest_heavy_atom_Å": 3.7, "bader_charge_of_the_bound_molecule_e": -0.02, "binding_energy_eV": {"r²SCAN+rVV10": -0.3, "rev-vdW-DF2": -0.29, "optB88-vdW": -0.44, "spread": "0.15 eV (50%)"}, "vibrations": "estimated", "desorption": {"log10_rate_constant_per_second": {"r²SCAN+rVV10": ["at once", "at once", "at once"], "rev-vdW-DF2": ["at once", "at once", "at once"], "optB88-vdW": [12.5, "at once", "at once"]}}}, "fastest_reaction_by_r²SCAN+rVV10_at_250_C": {"equation": "HfCl₄ → HfCl₃* + Cl*", "doubts": ["Its way in between the inhibitors wasn't followed all the way from the gas, and may have a higher point.", "Some of these results are doubtful; see the notes after them."], "sort": "scission of its Hf–Cl bond", "lengths_at_its_top_Å": {"Hf–Cl, parting": 3.44}, "vibrations": "from the clean face and estimated", "log10_prefactor_per_second_at_250_C": 12.7, "notes_on_the_results": {"doubts": ["Its product is a neutral HfC₄H₉SCl₃ with no bond to the face or the layer, which could desorb. That wasn't calculated, so its rate isn't that of anything's staying, and leaves out any escape before that product falls back.", "The search moved inhibitors by up to 2.3 Å across the face, and the energies include that. No barrier to those moves was calculated, so the layer may block more than this shows.", "Other bonds changed too, or an inhibitor was pushed up, and the energies include that."]}}}}, "precursor_on_a_layer_with_one_molecule_missing": {"Cu(111)": {"note": "These take the layer as given, though r²SCAN+rVV10 doesn't show it to stay at 350 °C.", "cell": "1.48 nm², with 220 atoms in the slab and its layer, 2×2 k-points and a cutoff of 510 eV", "not_searched": ["The products of scission of its Hf–Cl bond didn't keep their bonds as DFT relaxed them."], "whole_molecule": {"held_by": "no bond or hydrogen bond, going by distances", "shortest_distances_Å": {"its Hf to an inhibitor's H": 3.04}, "height_of_its_Hf_above_the_undisturbed_layer's_highest_heavy_atom_Å": 1.5, "bader_charge_of_the_bound_molecule_e": 0.01, "binding_energy_eV": {"r²SCAN+rVV10": -0.52, "rev-vdW-DF2": -0.45, "optB88-vdW": -0.69, "spread": "0.24 eV (46%)"}, "vibrations": "estimated", "desorption": {"log10_prefactor_per_second_at_250_C": 16.5, "log10_rate_constant_per_second": {"r²SCAN+rVV10": [11.6, 12.6, "at once"], "rev-vdW-DF2": [12.4, "at once", "at once"], "optB88-vdW": [9.6, 10.9, 11.8], "spread": [2.8, null, null]}}}}}, "comparison": {"about": "These are calculated steps on ideal slabs, and no forecast of whether or where a film grows, even where the methods agree. A rule that we built on such steps called 22 of 50 published cases of selective deposition rightly (44%), where always saying “no selectivity” gets 25. What follows comes from the same states as the rates above. The precursor's uptake is how often an empty site gains it for at least a second. Where the bound molecule stays that long, every collision is assumed to count, less any that a calculated saddle before that state turns back. Otherwise it's the collisions times the chance of its likeliest reaction that leaves its central atom there. It has a range where a product can fall back or carry that atom off, or where the whole molecule, if it ignored its neighbours, would fill most sites but leaves within a second, as the further step that uses that state up takes a second or no time. Where r²SCAN+rVV10 has a by-product leave within that second, its calculated exit is the further step, and gives no range. By our own criterion the inhibitor stays where a lone molecule takes the layer's form within 100 s at 100 Pa, and then can't return to the gas within a second. A form that loses an H to a metal, or an acidic one to a bare metallic nitride's N or a metal's adsorbed O (whose hop to the metal is assumed), stays instead unless it's over 0.2 eV uphill in free energy, with that H adsorbed or gone as H₂ at 0.1 Pa, and always where we lack the H's energy. The layer is then taken to be complete, unless heat removes one of its molecules, or takes one over the top of a scission on a metal (other than a β hydrogen's), within a second, which may only thin it, and the precursor then has no rate. Nor has it where a form that wouldn't last crosses such a top, or loses one of two fragments other than H, sooner than it returns to the gas. Otherwise, where no form stays the surface is taken to be clean, though a few molecules may still break there, and where only another form does, whose layer wasn't calculated, the precursor has no rate. A layer is full by our own cut-off on what a further molecule gains, and a missing molecule's site is as it was before the inhibitor came. Further bonds, cross-links and reactions of a molecule's leftover ligands are left out, and only a few sorts of loss were searched. A form that has given off a by-product is assumed not to return, though on a hydroxylated oxide it might, by taking a neighbouring OH's proton.", "the_inhibitor's_fate": {"Cu(111)": {"r²SCAN+rVV10": ["stays", "stays", "may decompose"], "rev-vdW-DF2": ["stays", "stays", "may decompose"], "optB88-vdW": ["stays", "stays", "thins or decomposes"]}, "methoxylated cristobalite": {"r²SCAN+rVV10": ["reacts too slowly to stay", "reacts too slowly to stay", "reacts too slowly to stay"], "rev-vdW-DF2": ["reacts too slowly to stay", "reacts too slowly to stay", "reacts too slowly to stay"], "optB88-vdW": ["reacts too slowly to stay", "reacts too slowly to stay", "reacts too slowly to stay"], "HSE06-D3(BJ)": ["reacts too slowly to stay", "reacts too slowly to stay", "reacts too slowly to stay"], "ωB97M-V": ["reacts too slowly to stay", "reacts too slowly to stay", "reacts too slowly to stay"]}}, "log10_of_the_precursor's_uptake_on_Cu(111)_over_that_on_methoxylated cristobalite": {"without the inhibitor": {"r²SCAN+rVV10": ["7.7 to 24.5", "4.3 to 23.4", "2.0 to 22.7"], "rev-vdW-DF2": ["4.8 to 28.5", "1.9 to 26.6", "0.0 to 25.3"], "optB88-vdW": ["2.7 to 25.1", "0.2 to 23.9", "-1.4 to 23.1"], "spread": [5.0, 4.1, 3.4]}}, "at_250_C": {"the inhibitor": "By r²SCAN+rVV10, on Cu(111) the inhibitor stays, and on methoxylated cristobalite it reacts too slowly to stay. On Cu(111) heat breaks up a better-held molecule of the layer in very roughly 10^2 s (C₄H₉S* → C₄H₉* + S*, +1.4 eV), though its fragments lie so high, where its path ended, that they would nearly always rejoin. What that leaves can differ from the calculated gap.", "without the inhibitor": "By r²SCAN+rVV10, on Cu(111) the precursor is taken up by reacting (HfCl₄ → HfCl₃* + Cl*), at about 10^-1 s⁻¹, or at about 10^4 s⁻¹ if that product, which can fall back, is used up at once. On methoxylated cristobalite the precursor is taken up by reacting (HfCl₄ → HfCl₃* + Cl*, opening one of the face's Si–O bonds), at under 10^-10 s⁻¹, or at about 10^-6 s⁻¹ if the product of another path (OMe* + HfCl₄ → Cl* + HfCl₃(OMe)), which can fall back or desorb, is used up at once. On methoxylated cristobalite part of that reaction's way has no calculated top, so the rate may be too high. Its calculated uptake is at least tenfold faster on Cu(111) by r²SCAN+rVV10 and rev-vdW-DF2, but left undecided between the two by optB88-vdW."}}, "run_times": {"about": "Measured hours of all the calculations that this pair draws on, most of which other records share. A card is a GPU.", "programs": ["dft", "dft", "PET-MAD-S 1.6.0", "dft-python", "simple-dftd3 1.7"], "r²SCAN+rVV10": {"core_hours": 1182.23}, "rev-vdW-DF2": {"core_hours": 179.12}, "optB88-vdW": {"core_hours": 180.96}, "HSE06-D3(BJ)": {"core_hours": 27.3}, "ωB97M-V": {"core_hours": 104.07}, "searches, and other runs": {"core_hours": 918.09, "card_hours": 0.22}}}